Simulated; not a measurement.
{"formula": "LaNiAs2", "space_group": "Cmcm", "property": "plasma frequency and Fermi velocity", "method": {"name": "r²SCAN", "program": "The DFT code and BoltzTraP2 26.3.1", "known_error": "In our tests on 28 metals, its plasma frequencies missed the measured ones by 13% in the median and were mostly too high, most of all in the magnets Fe and FeSn, at 1.7 and 2.6 times the measured."}, "notes": ["BoltzTraP2 interpolated the bands from 572 irreducible k-points. The sums over the Fermi surface are at 300 K, without spin–orbit coupling. The plasma frequency is Drude's, unscreened. All electrons are taken to have one mean free path λ, which isn't calculated. Correlations that make electrons heavier are left out."], "caution": "The crystal's structure or ground state is in some doubt; see the notes after the results.", "structure": {"cell": {"a": 4.311, "b": 15.936, "c": 4.596}, "sites": [["La", "4c", 0, 0.1078, 0.25], ["Ni", "4c", 0, 0.3122, 0.25], ["As", "4c", 0, 0.4607, 0.25], ["As", "4c", 0, 0.7488, 0.25]], "relaxed_in": "r²SCAN", "starting_structure": "a calculated one from the Alexandria database"}, "values": {"plasma_frequency_eV": 4.12, "rms_fermi_velocity_1e5_m_per_s": 5.27, "resistivity_times_mean_free_path_1e-16_ohm_m2": 17.3, "lowest_plasma_frequency_eV": 1.87, "highest_plasma_frequency_eV": 5.72, "resistivity_times_mean_free_path_along_best_axis_1e-16_ohm_m2": 9.88, "resistivity_times_mean_free_path_along_worst_axis_1e-16_ohm_m2": 60.6}, "ground_state": {"method": "r²SCAN", "program": "dft", "energy_above_hull_meV_per_atom": 56, "magnetic_order": "none"}, "notes_on_the_results": {"notes": ["The plasma frequency is 5.72 eV along c, 3.82 along a and 1.87 along b, with a root mean square of 4.12. On their own k-mesh, these sums have 0.46 states per eV and atom at the Fermi level.", "The resistivity times λ is 9.88 × 10⁻¹⁶ Ω m² along c, 17.9 along a and 60.6 along b, with a harmonic mean of 17.3.", "The remaining notes are on the crystal's structure and ground state.", "Another structure of this formula, one from Alexandria in space group I-4m2, lies 13 meV per atom below the crystal."]}, "run_times": {"this_property": ["r²SCAN single point with band energies (8 atoms, 280 k-points, bands at 96 k-points): 33 s on 4 vCPUs (Intel Xeon).", "r²SCAN single point with band energies, 4 runs (8 atoms, 280 k-points): from 15 s (bands at 240 k-points) to 33 s (bands at 320 k-points) on 16 vCPUs (Intel Xeon), summing to 92 s.", "BoltzTraP2, band interpolation and Boltzmann transport, 3 runs (8 atoms, 5 bands): from 4 s (96 irreducible k-points) to 6 s (572 irreducible k-points) on 4 vCPUs (AMD EPYC), summing to 14 s.", "Together these used 28 vCPU-minutes."]}}